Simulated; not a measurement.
{"formula": "Ba8SrAu6", "space_group": "R-3", "property": "Bader charges", "method": {"name": "r²SCAN+rVV10, with Bader's analysis of the density", "program": "our DFT code", "known_error": "In our tests on over 100 crystals, our DFT code's and VASP's mean charges of an element differed by 0.01 e in the median, and by about 0.3 e at most, in perchlorates, where our DFT code's match a calculation with all the electrons."}, "notes": ["Sites are numbered by element in the order of the structure's list, and are given only where an element's atoms differ by 0.05 e or more.", "A Bader charge is not an oxidation state: in a salt it's usually smaller, and in an alloy it also counts how the atoms share the space.", "Our own script averages the atoms' charges, and gives any maximum of the density on a bond between two like atoms of a non-metal or metalloid to those atoms.", "Electrons between the atoms, as in an electride, count as an atom's unless the density has a maximum there.", "The values leave out spin–orbit coupling."], "values": {"mean_charges_e": {"Ba": 0.93, "Sr": 1.38, "Au": -1.46}, "charges_of_unlike_sites_e": {"Ba1": 1.24, "Ba2": 0.82}, "mean_basin_volumes_Å3": {"Ba": 43.0, "Sr": 21.5, "Au": 45.4}}, "structure": {"cell": {"a": 8.092, "c": 33.727}, "sites": [["Ba", "6c", 0, 0, 0.3334], ["Ba", "18f", 0, 0.3345, 0.8919], ["Sr", "3a", 0, 0, 0], ["Au", "18f", 0, 0.3269, 0.0558]], "relaxed_in": "r²SCAN+rVV10", "starting_structure": "a calculated one from the Alexandria database"}, "ground_state": {"method": "r²SCAN+rVV10", "program": "our DFT code", "energy_above_hull_meV_per_atom": 53, "magnetic_order": "none"}, "run_times": {"this_property": ["Our DFT code, r²SCAN+rVV10 single point with Bader charges (15 atoms, 196 k-points): 22 s on 16 vCPUs (AMD EPYC)."]}}